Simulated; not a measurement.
{"material": "amorphous SiO₂/largely crystalline HfO₂ with an oxide layer of Tm", "family": "dipole layers between amorphous silica and largely crystalline hafnia", "design": {"dopant": "Tm", "codopant": null, "share": 50}, "added_cations_1e14_per_cm2": {"Tm": 7.26}, "method": "Learned potentials made this structure. NEP89 quenched the two films, and PET-MAD relaxed them, and then, with every mass set to 25 u, melted the middle of the stack at 5000 K, held it at 3200 K for 4.5 ps, cooled it to 1400 K in 9 ps and then to 100 K, and relaxed it. r²SCAN in our DFT code at 500 eV (PAW, Γ point, dipole correction) then relaxed it for up to 12 steps, towards 0.12 eV/Å. Atoms tagged 0 stayed where the potentials put them, and those tagged 2 moved as one body. The undoped stacks' and crystalline oxides' values were calculated beforehand in our DFT code, with the same PAW files. A threshold shift is the vacuum step of a blank, which is the same stack with a layer of HfO₂, less this stack's. The learned potential is poor for open 4f shells, so it melted Lu in place of Tm, and only the DFT relaxation tells the two apart. There Tm is trivalent, with its 4f electrons held in the core, so their levels are left out of the gap.", "check_against_measurements": "This method missed its check: for six elements, differences between mean shifts were 0.32 V off, where 0.25 was allowed and predicting no change gives 0.44. That supports a large change's direction, and not its size. The other quantities are unchecked. No measured shift was compared for Tm.", "limits": "There is no silicon channel, gate metal or fixed charge, and the layer was put at the interface by hand. The potentials have no explicit long-range electrostatics. PET-MAD's energies favour large dipoles more than r²SCAN's do, so it probably exaggerates differences between layers. The slab's free faces can set its gap. The melt's height is fixed by an assumed volume for each oxide, which the added thickness mostly repeats.", "note": "This is one small glass. Its step scatters from glass to glass by 0.6 to 1.2 V, depending on the layer, so only the mean of many is a prediction. A state's shares are as our DFT code divides it among the atoms, and another division would give other shares.", "caution": "Some of these results are doubtful; see the notes after them.", "zero_of_the_shifts": "The blank only adds HfO₂ to HfO₂, which should shift nothing, yet its vacuum step lies 0.26 ± 0.05 V from that of the stack with no layer, for an unknown cause. So the zero of these shifts is unsure by about that much, and those from the blank were mostly more negative than the measured ones.", "threshold_shift_of_all_cells_V": {"mean": -0.266, "standard_error": 0.083, "cells": 126, "mean_from_the_stack_with_no_layer": -0.01}, "r2SCAN": {"vacuum_step_hafnia_less_silica_eV": 1.256, "slab_gap_eV": 3.787, "highest_filled_state_shares": {"Si": 0.0, "O": 0.95, "Hf": 0.04, "Tm": 0.0}, "lowest_empty_state_shares": {"Si": 0.22, "O": 0.66, "Hf": 0.05, "Tm": 0.07}, "threshold_shift_V": -1.652, "largest_force_left_eV_per_angstrom": 0.114, "dopants": {"Tm": {"effective_coordination_number": 4.96, "oxygen_bond_angstrom": 2.2, "share_of_its_oxygens_on_Si": 0.5, "share_of_its_oxygens_on_Hf": 0.53}}, "Si_O_Si_bridges": 40, "oxygens_on_one_Si": 16, "O_O_bonds": 0}, "structure_from_the_learned_potentials": {"cell_angstrom": [10.5, 10.5, 30.0], "elements": "Si O O Si Si Si Si O O Si Si O Si O O O O O O Si O O Si O O O O Si O Si O Si O O O O O O Si O O O Si O Si O Si Si O Si O Si Si O O Si O O O O O O O Si O Si O O O O O O O O O O Hf O O O O O O Hf Hf O Hf Hf Hf Hf O Hf O O Hf Hf Hf O O O O O O Hf Hf O O O O O O O Hf O O Hf O O O O O Hf O Hf O O O O O O O Hf O Hf O Hf Hf O O O Hf O Hf Hf O Tm O Tm Tm O O Tm O Tm O O O Tm O Tm O O Tm O", "tags": "11100111110010101000110110011010100010101011100001110010100110110111010111121121121111111211121121112122112111212211122121112212122112112111221111111111111111111111", "positions_angstrom": [[9.36, 9.277, 15.935], [5.804, 4.008, 12.778], [1.641, 6.492, 10.503], [3.596, 3.694, 6.598], [5.059, 10.08, 8.418], [8.276, 1.901, 12.081], [10.063, 2.858, 16.898], [4.249, 7.809, 16.023], [9.123, 2.84, 13.082], [1.665, 7.671, 11.652], [6.963, 6.134, 8.185], [6.933, 4.547, 8.476], [9.61, 9.661, 11.071], [4.485, 0.013, 5.207], [9.18, 0.505, 11.904], [4.47, 0.942, 7.722], [1.425, 1.557, 12.146], [0.477, 1.61, 7.865], [4.698, 9.013, 7.27], [1.615, 8.083, 7.057], [4.524, 6.328, 12.96], [10.119, 5.666, 9.358], [4.222, 6.594, 6.551], [4.843, 5.098, 10.52], [9.716, 5.439, 13.798], [10.227, 4.294, 7.207], [6.672, 10.283, 8.584], [4.367, 9.426, 11.246], [2.822, 3.332, 13.38], [5.058, 1.201, 6.204], [8.023, 2.976, 10.837], [3.952, 9.093, 5.806], [9.884, 10.281, 9.62], [4.401, 7.62, 5.27], [2.312, 8.982, 5.847], [0.42, 6.954, 6.984], [10.148, 3.268, 15.305], [8.428, 6.353, 7.483], [4.377, 3.706, 9.755], [5.656, 6.439, 7.293], [3.106, 8.444, 11.527], [4.059, 3.789, 8.145], [2.035, 3.021, 11.993], [3.346, 2.984, 10.848], [7.2, 3.19, 9.436], [4.502, 2.638, 5.754], [7.608, 0.792, 7.685], [0.862, 3.185, 7.682], [8.03, 2.126, 8.557], [7.041, 7.674, 10.946], [1.683, 7.078, 13.125], [0.922, 5.041, 10.132], [9.959, 5.845, 7.723], [2.048, 3.235, 6.582], [8.408, 8.529, 11.198], [10.395, 0.1, 8.118], [6.966, 7.124, 9.448], [1.39, 3.783, 9.108], [3.802, 5.15, 5.949], [4.222, 10.025, 9.772], [3.455, 4.154, 17.882], [8.996, 0.065, 7.256], [1.051, 3.184, 17.368], [5.442, 5.402, 12.074], [0.916, 9.347, 7.858], [9.168, 3.98, 14.208], [5.684, 2.709, 9.872], [5.733, 8.563, 11.226], [6.688, 1.162, 6.369], [0.472, 8.874, 11.593], [2.917, 7.122, 7.465], [6.913, 6.349, 11.946], [4.119, 2.748, 20.553], [8.845, 3.687, 17.609], [7.537, 7.51, 18.648], [6.799, 0.337, 24.793], [7.681, 1.869, 18.177], [9.885, 10.41, 14.918], [8.729, 6.113, 23.152], [1.383, 3.774, 20.224], [2.25, 10.066, 18.043], [9.993, 4.073, 22.411], [9.582, 6.242, 17.563], [6.154, 8.403, 17.125], [7.665, 5.534, 17.761], [6.364, 2.119, 19.833], [3.144, 10.142, 16.276], [5.611, 6.804, 20.068], [0.161, 2.453, 21.254], [5.327, 5.913, 23.662], [9.139, 7.628, 21.063], [5.615, 2.451, 21.934], [3.56, 7.741, 21.187], [3.64, 9.505, 23.62], [5.85, 10.234, 20.084], [10.398, 5.998, 21.86], [7.666, 7.691, 22.446], [6.868, 0.008, 18.387], [6.911, 1.364, 12.762], [5.403, 6.295, 17.998], [6.712, 4.915, 24.636], [6.318, 8.547, 14.074], [0.432, 7.614, 22.916], [5.559, 9.956, 23.602], [3.76, 6.052, 16.884], [9.273, 9.819, 19.871], [7.473, 2.78, 22.703], [6.263, 6.2, 21.911], [6.319, 3.621, 17.474], [0.02, 6.066, 19.858], [2.051, 2.576, 22.537], [2.576, 6.953, 18.358], [2.804, 0.648, 22.365], [6.125, 7.984, 23.772], [7.75, 9.399, 16.18], [9.611, 7.744, 19.025], [4.178, 5.336, 20.235], [6.445, 0.369, 21.985], [4.685, 4.2, 22.639], [4.924, 8.676, 18.859], [3.573, 6.645, 24.164], [2.907, 4.153, 21.563], [4.503, 4.594, 15.57], [2.847, 8.641, 19.514], [8.608, 9.371, 23.064], [9.952, 0.905, 22.508], [7.27, 1.781, 16.107], [8.964, 2.5, 24.742], [5.129, 10.122, 16.262], [1.9, 5.739, 22.13], [4.52, 1.391, 23.189], [0.166, 0.28, 18.898], [7.714, 4.439, 14.796], [8.241, 1.029, 23.623], [3.888, 10.394, 20.709], [10.235, 9.432, 21.794], [8.366, 4.156, 23.837], [9.47, 1.947, 19.699], [1.232, 0.8, 20.557], [9.68, 1.315, 17.295], [2.523, 7.772, 22.92], [1.518, 9.703, 22.668], [5.047, 3.882, 19.118], [6.108, 3.383, 15.43], [6.797, 5.064, 19.591], [4.22, 8.148, 13.86], [6.991, 6.676, 16.175], [6.606, 0.2, 14.771], [2.634, 3.415, 15.634], [2.38, 9.285, 14.648], [6.464, 8.531, 20.943], [7.698, 6.901, 14.255], [1.9, 5.489, 16.058], [1.129, 0.391, 13.905], [2.278, 1.263, 15.528], [10.117, 9.112, 17.395], [9.48, 7.888, 15.03], [0.628, 6.596, 14.798], [0.901, 8.679, 19.962], [1.256, 5.041, 18.478], [5.026, 1.908, 14.658], [4.396, 10.408, 12.508], [4.828, 2.12, 12.587], [0.998, 4.208, 11.524]]}, "structure_after_r2SCAN": {"cell_angstrom": [10.5, 10.5, 30.0], "elements": "Si O O Si Si Si Si O O Si Si O Si O O O O O O Si O O Si O O O O Si O Si O Si O O O O O O Si O O O Si O Si O Si Si O Si O Si Si O O Si O O O O O O O Si O Si O O O O O O O O O O Hf O O O O O O Hf Hf O Hf Hf Hf Hf O Hf O O Hf Hf Hf O O O O O O Hf Hf O O O O O O O Hf O O Hf O O O O O Hf O Hf O O O O O O O Hf O Hf O Hf Hf O O O Hf O Hf Hf O Tm O Tm Tm O O Tm O Tm O O O Tm O Tm O O Tm O", "tags": "11100111110010101000110110011010100010101011100001110010100110110111010111121121121111111211121121112122112111212211122121112212122112112111221111111111111111111111", "positions_angstrom": [[9.416, 9.361, 15.794], [5.798, 4.031, 12.699], [1.637, 6.49, 10.465], [3.596, 3.694, 6.598], [5.059, 10.08, 8.418], [8.314, 1.936, 12.035], [10.146, 2.926, 16.772], [4.302, 7.882, 15.915], [9.191, 2.861, 13.016], [1.641, 7.664, 11.622], [6.963, 6.134, 8.185], [6.933, 4.547, 8.476], [9.589, 9.664, 11.054], [4.485, 0.013, 5.207], [9.187, 0.525, 11.858], [4.47, 0.942, 7.722], [1.428, 1.53, 11.963], [0.477, 1.61, 7.865], [4.698, 9.013, 7.27], [1.615, 8.083, 7.057], [4.507, 6.366, 12.874], [10.107, 5.657, 9.352], [4.222, 6.594, 6.551], [4.858, 5.129, 10.456], [9.786, 5.514, 13.691], [10.227, 4.294, 7.207], [6.672, 10.283, 8.584], [4.318, 9.437, 11.199], [2.815, 3.249, 13.309], [5.058, 1.201, 6.204], [8.07, 3.027, 10.804], [3.952, 9.093, 5.806], [9.869, 10.272, 9.6], [4.401, 7.62, 5.27], [2.312, 8.982, 5.847], [0.42, 6.954, 6.984], [10.25, 3.361, 15.187], [8.428, 6.353, 7.483], [4.398, 3.721, 9.74], [5.656, 6.439, 7.293], [3.052, 8.47, 11.442], [4.059, 3.789, 8.145], [2.032, 2.997, 11.915], [3.354, 3.007, 10.798], [7.21, 3.2, 9.433], [4.502, 2.638, 5.754], [7.608, 0.792, 7.685], [0.862, 3.185, 7.682], [8.03, 2.126, 8.557], [7.008, 7.701, 10.914], [1.682, 7.073, 13.083], [0.916, 5.041, 10.124], [9.959, 5.845, 7.723], [2.048, 3.235, 6.582], [8.363, 8.562, 11.178], [10.395, 0.1, 8.118], [6.963, 7.158, 9.411], [1.39, 3.783, 9.108], [3.802, 5.15, 5.949], [4.187, 10.067, 9.743], [3.551, 4.199, 17.744], [8.996, 0.065, 7.256], [1.135, 3.228, 17.255], [5.436, 5.428, 12.017], [0.916, 9.347, 7.858], [9.246, 4.051, 14.097], [5.698, 2.716, 9.869], [5.674, 8.56, 11.145], [6.688, 1.162, 6.369], [0.432, 8.844, 11.55], [2.917, 7.122, 7.465], [6.904, 6.361, 11.88], [4.183, 2.834, 20.42], [8.94, 3.781, 17.461], [7.638, 7.6, 18.488], [6.865, 0.451, 24.642], [7.755, 1.95, 18.065], [9.911, 10.508, 14.776], [8.795, 6.227, 23.001], [1.448, 3.885, 20.077], [2.328, 10.166, 17.937], [10.059, 4.187, 22.26], [9.705, 6.338, 17.367], [6.239, 8.471, 17.028], [7.758, 5.615, 17.629], [6.437, 2.226, 19.687], [3.208, 10.151, 16.175], [5.668, 6.887, 19.944], [0.224, 2.571, 21.11], [5.392, 6.027, 23.511], [9.205, 7.75, 20.909], [5.677, 2.572, 21.802], [3.648, 7.831, 21.037], [3.705, 9.619, 23.469], [5.909, 10.329, 19.954], [10.46, 6.114, 21.716], [7.731, 7.805, 22.295], [6.928, 0.1, 18.252], [6.927, 1.42, 12.67], [5.493, 6.388, 17.868], [6.777, 5.029, 24.485], [6.384, 8.592, 13.944], [0.497, 7.728, 22.765], [5.625, 10.07, 23.451], [3.862, 6.106, 16.764], [9.364, 9.928, 19.696], [7.539, 2.894, 22.552], [6.336, 6.299, 21.76], [6.416, 3.707, 17.348], [0.081, 6.184, 19.705], [2.117, 2.69, 22.386], [2.654, 7.028, 18.217], [2.869, 0.762, 22.214], [6.19, 8.098, 23.621], [7.818, 9.474, 16.083], [9.693, 7.852, 18.875], [4.247, 5.416, 20.074], [6.51, 0.483, 21.834], [4.751, 4.314, 22.488], [4.987, 8.764, 18.718], [3.638, 6.759, 24.013], [2.965, 4.263, 21.418], [4.581, 4.66, 15.444], [2.917, 8.711, 19.38], [8.674, 9.485, 22.912], [10.018, 1.019, 22.356], [7.352, 1.86, 15.975], [9.03, 2.614, 24.591], [5.184, 10.18, 16.116], [1.966, 5.853, 21.979], [4.585, 1.505, 23.038], [0.277, 0.387, 18.753], [7.78, 4.495, 14.654], [8.307, 1.143, 23.472], [3.947, 10.485, 20.56], [10.302, 9.548, 21.651], [8.431, 4.27, 23.686], [9.534, 2.06, 19.54], [1.306, 0.926, 20.403], [9.755, 1.386, 17.147], [2.588, 7.886, 22.769], [1.584, 9.817, 22.517], [5.131, 3.956, 18.988], [6.182, 3.448, 15.321], [6.875, 5.158, 19.451], [4.279, 8.205, 13.782], [7.072, 6.741, 16.049], [6.68, 0.26, 14.678], [2.73, 3.435, 15.593], [2.384, 9.28, 14.578], [6.527, 8.63, 20.791], [7.761, 6.94, 14.126], [1.994, 5.516, 15.974], [1.196, 0.432, 13.81], [2.346, 1.269, 15.434], [10.231, 9.181, 17.214], [9.504, 7.998, 14.856], [0.657, 6.67, 14.822], [0.978, 8.785, 19.821], [1.31, 5.146, 18.329], [5.071, 1.97, 14.588], [4.375, 10.405, 12.471], [4.812, 2.137, 12.536], [0.991, 4.202, 11.505]]}, "notes_on_the_results": {"known_limit": "Where our DFT code holds a lanthanide's 4f shell in the core, it uses pslibrary's PAW files with an added f projector. That projector was set by agreement with VASP, so a repeat in VASP isn't wholly independent. "}, "run_times": ["melt and quench of 2 cells with the learned potential PET-MAD, 64 runs (164 atoms): 2,026 to 4,630 s each on 4 vCPUs (AMD EPYC, Intel Xeon).", "r²SCAN relaxation in our DFT code, 127 runs (164 atoms): 117 to 1,345 s each on 16 vCPUs (AMD EPYC, Intel Xeon).", "HSE06 single point in our DFT code, 4 runs (164 atoms): 503 to 930 s each on 16 vCPUs (AMD EPYC, Intel Xeon)."]}